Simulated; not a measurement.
{"formula": "TaWMo", "space_group": "Fmm2", "property": "relaxed structure and formation energy", "method": {"name": "r²SCAN", "program": "dft", "known_error": "On alloys and other crystals with few anions or none in our tests, it missed measured formation enthalpies by 0.05 eV per atom and volumes by 1.5% on average. Its competing phases and elements may have used any of our builds. Put on one zero, their energies agreed within 0.13 meV per atom in nine of ten, but about one magnetic run in fifty ended in another state."}, "notes": ["A learned potential took the relaxation's first steps, and DFT finished it. No distortion of lower symmetry was looked for, except any that an order of spins or orbitals brings, so the crystal may be unstable against one.", "The values with spin–orbit coupling rest on a further run, with no atom moved. All the others leave it out.", "The hull is built from a list of measured and predicted phases of these elements, in the same method. Most of those were relaxed by a learned potential and then loosely by DFT, which in a few left the potential's cell as it was.", "In our tests the cohesive energies of 22 transition metals missed by 0.4 eV per atom on average, and a compound carries its elements' errors in proportion.", "The states at the Fermi level are averaged over about 0.1 eV.", "The formation energy is relative to bcc Ta, bcc W and bcc Mo.", "The relaxed crystal is itself among the listed phases, one from the Materials Project."], "values": {"formation_energy_eV_per_atom": -0.08, "energy_above_hull_meV_per_atom": 83, "cohesive_energy_eV_per_atom": 7.26, "band_gap_eV": 0.0, "states_at_fermi_level_per_eV_per_atom": 0.45, "unenhanced_sommerfeld_coefficient_mJ_per_K2_per_mol_of_atoms": 1.07, "density_g_per_cm3": 15.55, "volume_Å3_per_atom": 16.4, "magnetic_order": "none", "formation_energy_with_spin_orbit_eV_per_atom": -0.079, "band_gap_with_spin_orbit_eV": 0.0, "states_at_fermi_level_with_spin_orbit_per_eV_per_atom": 0.44, "dimensions_of_bonding": 3, "is_polar": true, "nearest_neighbours_Å": {"W–Mo": 2.7, "Ta–Mo": 2.78}, "neighbours": {"Ta": "4 Mo (2 at 2.78 and 2 at 3.22 Å), 6 Ta (4 at 2.79 and 2 at 3.20 Å) and 4 W (2 at 2.79 and 2 at 3.23 Å)", "W": "4 Mo (2 at 2.70 and 2 at 3.16 Å), 6 W (4 at 2.79 and 2 at 3.20 Å) and 4 Ta (2 at 2.79 and 2 at 3.23 Å)", "Mo": "4 W (2 at 2.70 and 2 at 3.16 Å), 4 Ta (2 at 2.78 and 2 at 3.22 Å) and 6 Mo (4 at 2.79 and 2 at 3.20 Å)"}, "lowest_mixture_of_other_formulas": [{"formula": "Ta3W2Mo3", "space_group": "Immm", "share_of_atoms": 0.774, "formation_energy_eV_per_atom": -0.181, "structure_is_by_analogy": true}, {"formula": "TaW5", "space_group": "Cmmm", "share_of_atoms": 0.129, "formation_energy_eV_per_atom": -0.076, "structure_is_from": "Alexandria"}, {"formula": "Ta2W3Mo4", "space_group": "P-3m1", "share_of_atoms": 0.097, "formation_energy_eV_per_atom": -0.131, "structure_is_from": "Alexandria"}], "energy_above_that_mixture_meV_per_atom": 83}, "structure": {"cell": {"a": 3.195, "b": 4.571, "c": 13.476}, "sites": [["Ta", "4a", 0, 0, 0], ["W", "4a", 0, 0, 0.3303], ["Mo", "4a", 0, 0, 0.6688]], "relaxed_in": "r²SCAN", "before_relaxation": {"source": "a calculated one from the Materials Project", "space_group": "Fmm2", "cell": {"a": 3.204, "b": 4.572, "c": 13.494}, "sites": [["Ta", "4a", 0, 0, 0], ["W", "4a", 0, 0, 0.3302], ["Mo", "4a", 0, 0, 0.6687]]}}, "notes_on_the_results": {"notes": ["Another structure of this formula, one from Alexandria in space group I4mm, lies 76 meV per atom below the crystal. That structure has a formation energy of −0.155 eV per atom and 16.4 Å³ per atom, and is listed with 3 atoms in its primitive cell. On its own mesh of k-points, that structure's gap is zero in r²SCAN.", "No lower state came from starting with parallel or opposed spins."]}, "run_times": {"relaxation_and_ground_state": ["r²SCAN single point, 11 runs: from 6 s (3 atoms, 648 k-points, light settings) to 50 s (6 atoms, 324 k-points, spin-polarised, light settings) on 4 vCPUs, summing to 2.9 min.", "r²SCAN relaxation, 2 runs (3 atoms): 18 s (768 k-points, 8 steps) and 69 s (4,608 k-points, 6 steps) on 4 vCPUs (Intel Xeon Platinum 8488C).", "r²SCAN single point with band energies (3 atoms, 945 k-points, bands at 711 k-points): 23 s on 4 vCPUs (Intel Xeon 6975P-C).", "r²SCAN single point with density of states (3 atoms, 3,087 k-points): 28 s on 4 vCPUs (Intel Xeon).", "r²SCAN+SOC single point with density of states (3 atoms, 3,087 k-points): 37 s on 16 vCPUs (AMD EPYC).", "Together these used 31 vCPU-minutes."]}}